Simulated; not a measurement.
{"formula": "Ba2BiRhO6", "space_group": "Fm-3m", "property": "magnetocrystalline anisotropy and orbital moments", "method": {"name": "r²SCAN with spin–orbit coupling, by second variation with a local stand-in for r²SCAN's exchange–correlation kernel in the spins' response", "program": "dft", "known_error": "On 20 ferromagnetic metals in our tests, given their measured structures and orders, it had the measured easy direction for 15 and the anisotropy constant within a factor of two for 10, but another order can reverse its sign."}, "notes": ["These values belong to the calculated collinear order, which may well not be the real one, and another order would have others.", "The finest k-mesh has 343 points, with 91 empty bands and a smearing of 0.1 eV.", "By its cubic symmetry the crystal has no anisotropy of second order.", "The remaining notes are on the crystal's structure and ground state.", "Without a U, r²SCAN can turn an insulating oxide or halide with moments into a metal.", "The magnetic orders were compared without spin–orbit coupling, which is strong on Rh, and can change which is lowest.", "r²SCAN can give a metal moments that are too large, or that the real one lacks, and can choose the wrong order."], "values": {"anisotropy_constant_MJ_per_m3": null}, "structure": {"cell": {"a": 8.45}, "sites": [["Ba", "8c", 0.25, 0.25, 0.25], ["Bi", "4a", 0, 0, 0], ["Rh", "4b", 0.5, 0.5, 0.5], ["O", "24e", 0.2665, 0, 0]], "relaxed_in": "r²SCAN", "starting_structure": "a calculated one from the Open Quantum Materials Database"}, "ground_state": {"method": "r²SCAN", "program": "dft", "energy_above_hull_meV_per_atom": 65, "magnetic_order": "ferromagnetic"}, "notes_on_the_results": {"notes": ["None of the figures below is given as a value, since it is an oxide or a halide that comes out as a metal, which is often false and then spoils the anisotropy.", "Spin–orbit coupling is added to the collinear state by second variation. In r²SCAN the spin moments within atomic spheres are Rh 0.93, O 0.12 μB. The net spin moment gives μ₀M = 0.15 T.", "Orbital moments within atomic spheres, in second variation, with the spins along a, and positive where parallel to the atom's spin: Rh 0.189; O 0.009 μB."]}, "run_times": {"this_property": ["r²SCAN single point with force-theorem magnetic anisotropy (10 atoms, 7×7×7 k-mesh, spin-polarised): 37 s on 4 vCPUs (Intel Xeon)."]}}